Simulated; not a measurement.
{"formula": "C2H6O6P2Pu", "space_group": "P2_1/c", "property": "relaxed structure and formation energy", "method": {"name": "r²SCAN+rVV10", "program": "dft", "known_error": "On molecular and organic crystals with hydrogen in our tests, none with a Hubbard U, it put 14 formation energies 0.1 eV per atom below their measured enthalpies, and made volumes 5% too small, on average."}, "notes": ["The values with spin–orbit coupling rest on a further run, with no atom moved and the spins started along c. All the others leave it out. With Pa to Cm we haven't tested the coupling's effect on the formation energy against measurement, and it can differ much between functionals and between programs.", "The hull is built from a list of measured and predicted phases of these elements, in the same method. Most of those were relaxed by a learned potential and then loosely by DFT, which in a few left the potential's cell as it was.", "In our tests the cohesive energies of Th to Cm missed by up to 1 eV per atom.", "The density takes Pu's mass number as 244.", "The formation energy leaves out zero-point energy, which matters with so much hydrogen.", "The groups are judged by their atoms' distances, and leave out bonds to metals.", "A label such as H1 counts that element's sites, in the structure's order.", "Our list of phases has no other structure of this formula, so none was compared.", "A partly filled 5f shell has several states in r²SCAN, and a calculation can end in one that is up to 0.1 eV per atom above the lowest, with another gap and another ranking of the magnetic orders.", "The moments on plutonium are the spins alone, without the orbital moment, which opposes the spin and is usually as large or larger. The real moments on plutonium, and their order, may be quite different, or they may vanish.", "Plutonium has no stable isotope, so this crystal is radioactive.", "r²SCAN+rVV10 can choose the wrong magnetic order, or give one to a crystal that really has none."], "caution": "Some of these results are doubtful; see the notes after them.", "values": {"formation_energy_eV_per_atom": -1.557, "energy_above_hull_meV_per_atom": 35, "cohesive_energy_eV_per_atom": 4.93, "band_gap_eV": 1.39, "gap_is_direct": true, "least_direct_gap_eV": 1.39, "density_g_per_cm3": 3.65, "volume_Å3_per_atom": 11.57, "magnetic_order": "ferromagnetic", "kind_of_order_is_decided_in_this_method": false, "net_moment_μB_per_formula_unit": 4.0, "formation_energy_with_spin_orbit_eV_per_atom": -1.567, "band_gap_with_spin_orbit_eV": 1.43, "covalent_groups_of_non_metals_per_formula_unit": {"CH3O3P": 2}, "dimensions_of_bonding": 2, "is_polar": false, "nearest_neighbours_Å": {"H–C": 1.09, "P–O": 1.53, "Pu–O": 2.2}, "neighbours": {"Pu": "6 O at 2.20 to 2.25 Å [PuO₆ octahedron, angles 82 to 96°]", "H1, H2, H3, H4, H5 and H6": "1 C at 1.09 Å", "C1 and C2": "3 H at 1.09 Å and 1 P at 1.78 to 1.79 Å", "P1 and P2": "3 O at 1.53 to 1.54 Å and 1 C at 1.78 to 1.79 Å", "O1, O2, O3, O4, O5 and O6": "1 P at 1.53 to 1.54 Å and 1 Pu at 2.20 to 2.25 Å"}, "lowest_mixture_of_other_formulas": [{"formula": "C4H12P2O3", "space_group": "C2/c", "share_of_atoms": 0.309, "formation_energy_eV_per_atom": -0.635, "structure_is_from": "OQMD"}, {"formula": "PuPO4", "space_group": "P2_1/c", "share_of_atoms": 0.265, "formation_energy_eV_per_atom": -3.139, "structure_is_from": "the Materials Project"}, {"formula": "CH4", "space_group": "I-43m", "share_of_atoms": 0.221, "formation_energy_eV_per_atom": -0.258, "structure_is_from": "the Materials Project"}, {"formula": "PuP3O9", "space_group": "C222_1", "share_of_atoms": 0.191, "formation_energy_eV_per_atom": -2.661, "structure_is_by_analogy": true}, {"formula": "C", "share_of_atoms": 0.015}], "energy_above_that_mixture_meV_per_atom": 35}, "structure": {"cell": {"a": 7.982, "b": 10.552, "c": 9.356, "beta": 93.16}, "sites": [["Pu", "4e", 0.0887, 0.0994, 0.2712], ["H", "4e", 0.3467, 0.682, 0.9437], ["H", "4e", 0.3629, 0.0436, 0.8436], ["H", "4e", 0.367, 0.5741, 0.2083], ["H", "4e", 0.4498, 0.7583, 0.6029], ["H", "4e", 0.4452, 0.6668, 0.4449], ["H", "4e", 0.4897, 0.5547, 0.7914], ["C", "4e", 0.3734, 0.7327, 0.5071], ["C", "4e", 0.3832, 0.0265, 0.7308], ["P", "4e", 0.1795, 0.6628, 0.5522], ["P", "4e", 0.2323, 0.1155, 0.6258], ["O", "4e", 0.0562, 0.0647, 0.6523], ["O", "4e", 0.0737, 0.7344, 0.1195], ["O", "4e", 0.0923, 0.612, 0.414], ["O", "4e", 0.2208, 0.5539, 0.6571], ["O", "4e", 0.2487, 0.2545, 0.6742], ["O", "4e", 0.2669, 0.1015, 0.4667]], "relaxed_in": "r²SCAN+rVV10", "before_relaxation": {"source": "a measured one from the Crystallography Open Database", "space_group": "P2_1/c", "cell": {"a": 8.089, "b": 10.7, "c": 9.454, "beta": 92.33}, "sites": [["Pu", "4e", 0.0789, 0.1073, 0.2632], ["H", "4e", 0.356, 0.707, 0.9511], ["H", "4e", 0.386, 0.0338, 0.8047], ["H", "4e", 0.3979, 0.5568, 0.1708], ["H", "4e", 0.4367, 0.7472, 0.5996], ["H", "4e", 0.4381, 0.6572, 0.4645], ["H", "4e", 0.4979, 0.5703, 0.822], ["C", "4e", 0.3747, 0.7208, 0.5136], ["C", "4e", 0.3978, 0.0305, 0.702], ["P", "4e", 0.1812, 0.6573, 0.5596], ["P", "4e", 0.2296, 0.111, 0.6156], ["O", "4e", 0.07, 0.0463, 0.6548], ["O", "4e", 0.0844, 0.741, 0.1332], ["O", "4e", 0.0904, 0.617, 0.4229], ["O", "4e", 0.214, 0.5453, 0.6566], ["O", "4e", 0.2321, 0.2461, 0.6684], ["O", "4e", 0.2487, 0.1053, 0.4554]]}}, "measured": ["Measured at 193 K: a = 8.089 Å, b = 10.700 Å, c = 9.454 Å and β = 92.33° (Inorganic Chemistry, 2009; COD 4302156). The relaxed volume is 3.8% smaller. In the measured cell, the relaxed fractional coordinates put the farthest atom 0.48 Å from its measured place."], "notes_on_the_results": {"notes": ["DFT reaches this structure both by itself and after a learned potential has taken the relaxation's first steps. No distortion of lower symmetry was looked for, except any that an order of spins or orbitals brings, so the crystal may be unstable against one.", "The lowest orders that were compared lie within 1 meV per magnetic atom of each other, so in this method the crystal would order only below about 10 K, if at all, unless other pairs of spins couple more strongly.", "Through its 6 O, Pu shares corners with 6 P. Through its 1 C and 3 O, each P shares corners with 3 Pu.", "The strongest bonds, judged by their lengths, form layers, and the shortest contact between those is H–H at 2.31 Å. Between atoms other than H it is C–O at 3.29 Å.", "The formation energy is relative to distorted δ-Pu (not its usual form, antiferromagnetic in r²SCAN+rVV10, unlike the real metal), H₂ molecules, graphite, black P (measured enthalpies usually start from red P or else from white P, which lies higher) and O₂ molecules.", "The relaxed crystal is itself among the listed phases, one from the Materials Project, and the Materials Project or the COD lists a sample in its space group.", "The magnetic order is undecided, since the lowest states are too close to rank with confidence.", "The band gap is direct, at a point near k = (0.25, 0, −0.11). Both edges of the gap belong to the majority spin. The valence bands are as high at Γ, to within 0.01 eV. The conduction bands are as low at the zone-boundary point k = (0.5, 0, 0), to within 0.01 eV. r²SCAN puts the filled 5f levels of plutonium too high and the empty ones too low, so the real gap may be much wider than r²SCAN's. Here k is in the reciprocal axes of the conventional cell."]}, "run_times": {"relaxation_and_ground_state": ["The learned potential PET-OMat, first guess at the structure, which DFT may not use (68 atoms): 33 s on 4 vCPUs (AMD EPYC).", "r²SCAN+rVV10 single point, 16 runs (spin-polarised): from 2.1 min (68 atoms, 16 k-points, light settings) to 5.9 min (136 atoms, 8 k-points, light settings) on 16 vCPUs (AMD EPYC), summing to 51 min.", "r²SCAN+rVV10 relaxation, 6 runs (spin-polarised): from 4.4 min (68 atoms, 16 k-points, 2 steps) to 24 min (136 atoms, 24 k-points, 2 steps) on 16 vCPUs (AMD EPYC), summing to 86 min.", "r²SCAN+rVV10 single point with band energies, 3 runs (68 atoms, spin-polarised): from 2.7 min (8 k-points, bands at 17 k-points) to 9.5 min (48 k-points, bands at 59 k-points) on 16 vCPUs (AMD EPYC), summing to 16 min.", "r²SCAN+rVV10+SOC single point with band energies (68 atoms, 8 k-points, bands at 17 k-points): 22 min on 16 vCPUs (AMD EPYC).", "Together these used 47 vCPU-hours."]}}